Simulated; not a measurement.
{"material": "amorphous Ge₁₅Se₅₀Te₃₅", "nominal_atomic_percent": {"Ge": 15.0, "Se": 50.0, "Te": 35.0}, "how_its_cells_were_made": "A learned potential (a NEP) cooled 6 melts of about 100 atoms (starting temperature 1200 K) at 0.7 K/ps, under 0.3 GPa, and another, PET-MAD, annealed them. VASP, in r²SCAN+rVV10 without spin, then relaxed each glass's atoms and volume at 0 K. The melts were cooled under a load, which was chosen to bring six trial glasses near their measured densities. So fast a quench leaves more disorder than a real glass has, and the composition may really crystallise or unmix.", "cell": "Number 3 of 6. One cell's values scatter about the glass's.", "atoms_in_the_cell": {"Ge": 15, "Se": 50, "Te": 35}, "structure": {"method": "A learned potential's quench, last relaxed in r²SCAN+rVV10 by our DFT code.", "cubic_cell_side_angstrom": 14.857, "positions_angstrom": {"Ge": [[4.82, 6.57, 8.49], [7.63, 3.92, 8.27], [12.96, 14.37, 1.14], [8.26, 2.32, 14.29], [6.9, 13.2, 4.68], [9.47, 7.71, 13.92], [1.61, 4.56, 8.33], [10.71, 4.58, 13.14], [8.8, 13.1, 9.16], [12.11, 11.36, 2.79], [7.15, 0.49, 6.99], [12.45, 9.08, 4.91], [11.41, 0.9, 12.99], [4.69, 14.27, 12.57], [11.66, 13.39, 10.19]], "Se": [[10.26, 9.9, 14.48], [2.6, 5.43, 4.45], [7.41, 0.19, 9.34], [1.6, 13.66, 7.9], [11.0, 14.56, 2.51], [0.41, 4.31, 10.38], [9.77, 12.38, 11.24], [3.06, 2.68, 8.02], [5.25, 8.56, 9.8], [0.05, 4.16, 6.62], [12.54, 9.03, 2.53], [12.44, 3.56, 3.02], [5.44, 1.68, 12.23], [13.01, 5.73, 3.86], [11.85, 1.97, 6.56], [10.85, 6.1, 0.11], [3.67, 14.38, 14.73], [10.83, 13.43, 7.97], [14.5, 1.28, 1.25], [6.26, 13.94, 2.48], [10.81, 7.75, 5.95], [9.46, 2.85, 9.32], [9.1, 3.03, 1.51], [13.78, 12.47, 10.56], [5.29, 14.07, 6.23], [5.92, 1.89, 14.58], [7.22, 11.69, 8.14], [14.22, 9.67, 14.07], [9.2, 0.28, 13.59], [9.15, 8.12, 2.6], [8.79, 14.39, 5.53], [12.22, 2.91, 13.92], [2.55, 6.7, 7.8], [12.72, 13.93, 13.69], [1.54, 4.45, 2.62], [0.92, 11.74, 4.46], [6.59, 12.85, 12.41], [8.44, 4.04, 12.68], [10.22, 12.44, 1.8], [7.13, 7.55, 14.51], [6.76, 2.74, 6.39], [8.37, 6.03, 7.47], [11.86, 11.38, 5.18], [11.79, 0.91, 10.65], [14.59, 8.32, 5.78], [14.03, 12.37, 1.82], [3.27, 13.86, 10.74], [14.57, 9.1, 9.71], [6.4, 1.41, 2.85], [8.51, 6.12, 3.68]], "Te": [[3.94, 11.07, 2.52], [14.62, 14.77, 9.34], [14.67, 6.24, 2.02], [13.85, 7.34, 8.02], [4.06, 2.19, 3.71], [2.01, 3.77, 14.11], [2.19, 2.85, 11.57], [9.41, 7.55, 11.32], [14.59, 12.38, 6.55], [2.58, 11.39, 11.17], [2.58, 9.68, 4.46], [0.17, 7.37, 13.31], [0.85, 1.65, 7.05], [7.13, 4.67, 2.1], [6.91, 11.7, 14.69], [10.92, 9.12, 8.1], [4.57, 6.73, 3.29], [1.63, 8.16, 11.11], [12.08, 10.12, 12.75], [6.21, 6.63, 6.28], [11.52, 3.89, 8.26], [3.32, 7.37, 0.9], [6.39, 9.5, 13.06], [7.12, 10.61, 4.99], [11.6, 5.91, 11.09], [1.6, 13.01, 14.34], [10.59, 2.75, 4.5], [8.21, 9.37, 8.58], [4.22, 5.48, 14.02], [2.71, 10.55, 0.09], [6.92, 9.44, 2.45], [5.54, 4.47, 9.85], [3.62, 10.3, 8.84], [0.27, 1.04, 3.73], [2.67, 14.63, 3.57]]}}, "density": {"method": "The volume that VASP's r²SCAN+rVV10 gave after the learned potential's quench.", "known_error": "It was about 4% under the measured density in 32 chalcogenide glasses and films.", "g_per_cm3": 4.81}, "thermal_conductivity": {"method": "Calculated by the harmonic theory of Allen and Feldman, in r²SCAN+rVV10 without spin, by our plane-wave PAW DFT code. That relaxed the cell's atoms again at its volume, to 0.003 eV/Å, and found its force constants by perturbation theory, at 300 eV and Γ. They were interpolated to 4×4×4 wavevectors, with the long-ranged forces of the Born charges. A mode's diffusivity sums its couplings to the others by the heat flux, and we gave that sum's delta function a Gaussian's standard deviation of 0.32 meV, which is four spacings of the lower half of the modes. The modes have Bose–Einstein statistics, and the structure is frozen at every temperature. Anharmonicity, the long free paths of sound waves, any electrons' heat and a film's interfaces are left out.", "known_error": "It usually reads low, and it failed its check on changes. For about 35 chalcogenide glasses and films at room temperature, it gave a median of about 0.75 of the measured value, and 0.6 to 1.15 for eight in ten. Most bulk selenides read about 0.7, as did Ge₂Sb₂Te₅, the best-measured film, while one laboratory's films and two Te-rich glasses mostly read high. It followed the changes among bulk Ge–Ga–Se glasses, but among like tellurides it did worse than assuming none. Other temperatures are unchecked, and many such glasses soften or crystallise below 600 K.", "at_300_k_w_per_m_k": 0.124, "along_x_y_and_z_at_300_k_w_per_m_k": [0.117, 0.134, 0.121], "by_temperature_w_per_m_k": {"100 K": 0.116, "150 K": 0.121, "200 K": 0.123, "250 K": 0.123, "300 K": 0.124, "400 K": 0.124, "500 K": 0.125, "600 K": 0.125}, "notes_on_the_results": {"cautions": ["It had an imaginary mode of 3.3 cm⁻¹ at Γ, and was pushed along that and relaxed again."]}}, "dielectric_response": {"method": "Perturbation theory in r²SCAN+rVV10 by our DFT code, on one shifted k-point, with the ions' part from the harmonic modes at Γ. One soft mode can dominate that part in a cell.", "known_error": "These weren't checked against measurements, and defect levels in a quenched cell's gap can inflate them. In 99 chalcogenide cells the electronic constant was a median 6% above that of a method in VASP, and the static one 9%. In this cell, the program warned that the k-points may be too few for this response.", "electronic_dielectric_constant": 9.16, "static_dielectric_constant": 13.1, "mean_born_charges_e": {"Ge": 2.57, "Se": -1.05, "Te": 0.39}}, "run_times": ["r²SCAN+rVV10 relaxation, perturbation theory with a field and Allen–Feldman sums in our DFT code (100 atoms): 5,290 s on 16 vCPUs (AMD EPYC)."]}